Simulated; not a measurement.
{"material": "Mo(110) on SrO-ended SrTiO₃(001) (cubic perovskite structure)", "family": "metal films on oxides and halides", "design": {"metal": "Mo(110)", "substrate": "SrTiO3(001):SrO"}, "interface": "Mo(110) on SrO-ended SrTiO₃(001) (cubic perovskite structure)", "metal_structure": "bcc", "model": "A clean film on a clean face, at 0 K. It is strained to a common cell with at least six of its atoms to a layer, and never to a smaller one or a multiple of that, even where the two lattices match, so it usually meets the face at many different sites. The work of adhesion is the work to part them, or twice the metal's surface energy if that is less. The contact angle follows from it by the Young–Dupré equation.", "method": "r²SCAN+rVV10 with PAW at 450 eV, in the DFT code. The learned potential PET-MAD searched for the face's reconstruction and the film's placing, and DFT relaxed the lowest that it found, with the ceramic's lower half held and the film's outer layers rigid. There is no dipole correction. Each material's crystal and surface energy, and an insulator's band edges, were calculated once beforehand, and aren't among this design's timed runs.", "check_against_measurements": {"summary": "The work of adhesion was compared with published wetting, mostly read at second hand (Harding 1970, Ogino 1973, Li 1992, Gladkikh 2015, and others). Nearly all is of liquid drops, whose works were divided by 0.78, the median ratio of the liquids' measured tensions to the calculated surface energies. On 46 pairs, changes were 0.73 J/m² off, against 0.84 for predicting none, but changes of substrate alone were no better than predicting none, and Fe, Co and Ni on silica came out about 1 J/m² too low. So the least change is supported only for a change of metal. A single contact angle, fitted to all pairs, does better, at 0.60. Pairs that reacted in the laboratory were left out, though some are allowed here, such as Ti on MgO. The angle was not scored, and the height and the barrier are unchecked. Three pairs that were found later, on Y₂O₃ and BaTiO₃, were missed by 0.4 to 0.6 J/m², and leave those figures nearly as they are. Only 16 of the listed crystals were compared, so the rest are unchecked, as are films of Sb, Bi and compounds.", "properties": {"work of adhesion": {"bar": "missed, with an error in a change of 0.73 J/m² where at most 0.45 was allowed, and 73% of signs right where 80% were needed", "least_change_taken_as_resolved": "0.8 J/m²"}}, "failed": {"a work of adhesion's change between two substrates": "an error in a change of 0.68 J/m², against a bar of 0.45 and 0.60 for predicting no change"}}, "warnings": ["A barrier below about 1 eV may be no barrier at all, since r²SCAN's Fermi level stops near its own conduction edge, which lies up to 0.8 eV below HSE06's.", "There is no Hubbard U, and no spin unless the metal is a magnet, so electrons that pass to the oxide's cations are poorly described."], "work_of_adhesion_J_per_m2": 1.04, "work_to_part_J_per_m2": 1.04, "work_to_part_before_sides_relax_J_per_m2": 2.73, "work_to_part_by_PET_MAD_J_per_m2": 0.77, "contact_angle_degrees": 134, "metal_surface_energy_J_per_m2": 3.37, "ceramic_surface_energy_mean_of_both_faces_J_per_m2": 1.43, "first_layer_above_highest_ceramic_atom_angstrom": 2.39, "first_layer_to_nearest_ceramic_atom": {"Mo–Sr": {"least_angstrom": 3.13, "mean_angstrom": 3.33}, "Mo–O": {"least_angstrom": 1.97, "mean_angstrom": 2.97}, "Mo–Ti": {"least_angstrom": 4.23, "mean_angstrom": 4.89}}, "area_angstrom2": 60.7, "film_principal_strains": [0.0122, -0.0457], "angle_as_laid_between_film_shortest_in_plane_bond_and_face_shortest_repeat_degrees": 0.0, "k_mesh": [3, 3, 1], "electron_barrier_with_HSE06_edges_eV": 0.13, "ceramic_HSE06_gap_on_its_mesh_eV": 3.36, "barrier_range_over_the_middle_atoms_eV": 0.72, "barrier_definition": "The bulk's HSE06 conduction edge, lined up on the electrostatic potential at the slab's middle atoms, less the slab's r²SCAN+rVV10 Fermi level. The range is the span of those atoms' line-ups. That span is between single sites of a thin, relaxed slab, and isn't the mean's error. In 101 test designs the innermost atoms alone moved the mean by at most about 0.25 eV.", "bulk_HSE06_and_r2SCAN_edges_seconds_on_16_CPUs": 19, "structure_relaxed_by_PET_MAD": {"cell_angstrom": [[7.794, 0.0, 0.0], [0.0, 7.794, 0.0], [0.0, 0.0, 30.257]], "elements": ["Sr", "Sr", "Sr", "Sr", "O", "O", "O", "O", "Ti", "Ti", "Ti", "Ti", "O", "O", "O", "O", "O", "O", "O", "O", "Sr", "Sr", "Sr", "Sr", "O", "O", "O", "O", "Ti", "Ti", "Ti", "Ti", "O", "O", "O", "O", "O", "O", "O", "O", "Sr", "Sr", "Sr", "Sr", "O", "O", "O", "O", "Ti", "Ti", "Ti", "Ti", "O", "O", "O", "O", "O", "O", "O", "O", "Mo", "Mo", "Mo", "Mo", "Mo", "Mo", "Mo", "Mo", "Mo", "Mo", "Mo", "Mo", "Mo", "Mo", "Mo", "Mo", "Mo", "Mo", "Mo", "Mo", "Mo", "Mo", "Mo", "Mo", "Mo", "Mo", "Mo", "Mo", "Mo", "Mo", "Mo", "Mo", "Mo", "Mo", "Mo", "Mo"], "positions_angstrom": [[0.094, 7.768, 14.972], [-0.023, 3.948, 15.06], [3.902, 7.767, 15.132], [3.803, 3.937, 15.168], [1.89, 5.769, 15.196], [1.682, 2.048, 15.534], [6.034, 6.107, 15.522], [6.052, 1.657, 15.531], [1.969, 5.838, 13.365], [1.942, 1.968, 13.267], [5.854, 5.859, 13.279], [5.836, 1.942, 13.298], [-0.013, 5.836, 13.239], [-0.004, 1.965, 13.285], [3.936, 5.848, 13.404], [3.894, 1.958, 13.549], [1.989, 7.821, 13.333], [1.974, 3.873, 13.287], [5.835, 7.799, 13.279], [5.816, 3.897, 13.533], [0.026, -0.025, 11.275], [0.021, 3.921, 11.278], [3.876, -0.025, 11.28], [3.877, 3.922, 11.271], [1.985, 5.853, 11.345], [2.001, 1.937, 11.394], [5.813, 5.792, 11.397], [5.782, 2.01, 11.424], [1.948, 5.846, 9.406], [1.948, 1.949, 9.406], [5.846, 5.846, 9.406], [5.846, 1.949, 9.406], [0.0, 5.846, 9.406], [0.0, 1.949, 9.406], [3.897, 5.846, 9.406], [3.897, 1.949, 9.406], [1.948, 0.0, 9.406], [1.948, 3.897, 9.406], [5.846, 0.0, 9.406], [5.846, 3.897, 9.406], [0.014, 0.015, 7.338], [0.014, 3.912, 7.338], [3.911, 0.015, 7.338], [3.911, 3.912, 7.338], [1.937, 5.836, 7.431], [1.937, 1.939, 7.431], [5.834, 5.836, 7.431], [5.834, 1.939, 7.431], [1.996, 5.894, 5.595], [1.996, 1.997, 5.595], [5.893, 5.894, 5.595], [5.893, 1.997, 5.595], [7.748, 5.808, 5.501], [7.748, 1.911, 5.501], [3.851, 5.808, 5.501], [3.851, 1.911, 5.501], [1.906, 7.754, 5.5], [1.906, 3.857, 5.5], [5.803, 7.754, 5.5], [5.803, 3.857, 5.5], [8.962, 4.713, 18.07], [6.467, 3.868, 18.156], [11.619, 2.946, 18.233], [8.873, 7.363, 18.1], [6.222, 6.358, 17.466], [11.57, 5.633, 18.222], [9.198, 2.087, 17.47], [6.233, 9.207, 17.432], [11.618, 8.204, 18.235], [10.218, 3.819, 20.253], [7.67, 2.964, 20.231], [5.108, 2.147, 20.314], [10.256, 6.456, 20.304], [7.684, 5.611, 20.256], [5.107, 4.789, 20.274], [10.244, 9.047, 20.295], [7.665, 8.197, 20.138], [5.128, 7.37, 20.256], [8.978, 4.73, 22.534], [6.38, 3.864, 22.534], [11.576, 2.998, 22.534], [8.978, 7.328, 22.534], [6.38, 6.462, 22.534], [11.576, 5.596, 22.534], [8.978, 2.132, 22.534], [6.38, 9.06, 22.534], [11.576, 8.194, 22.534], [10.277, 3.864, 24.757], [7.679, 2.998, 24.757], [5.081, 2.132, 24.757], [10.277, 6.462, 24.757], [7.679, 5.596, 24.757], [5.081, 4.73, 24.757], [10.277, 9.06, 24.757], [7.679, 8.194, 24.757], [5.081, 7.328, 24.757]]}, "structure_relaxed_by_DFT": {"cell_angstrom": [[7.794, 0.0, 0.0], [0.0, 7.794, 0.0], [0.0, 0.0, 30.257]], "elements": ["Sr", "Sr", "Sr", "Sr", "O", "O", "O", "O", "Ti", "Ti", "Ti", "Ti", "O", "O", "O", "O", "O", "O", "O", "O", "Sr", "Sr", "Sr", "Sr", "O", "O", "O", "O", "Ti", "Ti", "Ti", "Ti", "O", "O", "O", "O", "O", "O", "O", "O", "Sr", "Sr", "Sr", "Sr", "O", "O", "O", "O", "Ti", "Ti", "Ti", "Ti", "O", "O", "O", "O", "O", "O", "O", "O", "Mo", "Mo", "Mo", "Mo", "Mo", "Mo", "Mo", "Mo", "Mo", "Mo", "Mo", "Mo", "Mo", "Mo", "Mo", "Mo", "Mo", "Mo", "Mo", "Mo", "Mo", "Mo", "Mo", "Mo", "Mo", "Mo", "Mo", "Mo", "Mo", "Mo", "Mo", "Mo", "Mo", "Mo", "Mo", "Mo"], "positions_angstrom": [[0.1, 7.776, 14.963], [-0.016, 3.972, 15.04], [3.932, 7.756, 15.091], [3.801, 3.934, 15.115], [1.901, 5.768, 15.166], [1.63, 2.084, 15.532], [6.042, 6.101, 15.531], [6.074, 1.634, 15.515], [1.974, 5.846, 13.334], [1.943, 1.97, 13.246], [5.863, 5.857, 13.246], [5.851, 1.938, 13.308], [-0.007, 5.845, 13.223], [0.0, 1.959, 13.254], [3.939, 5.841, 13.367], [3.889, 1.958, 13.533], [1.99, 7.822, 13.316], [1.965, 3.877, 13.257], [5.837, 7.789, 13.256], [5.826, 3.9, 13.509], [0.021, -0.014, 11.273], [0.017, 3.913, 11.274], [3.887, -0.012, 11.276], [3.889, 3.913, 11.269], [1.983, 5.856, 11.328], [2.008, 1.935, 11.377], [5.821, 5.786, 11.376], [5.78, 2.004, 11.416], [1.948, 5.846, 9.406], [1.948, 1.949, 9.406], [5.846, 5.846, 9.406], [5.846, 1.949, 9.406], [0.0, 5.846, 9.406], [0.0, 1.949, 9.406], [3.897, 5.846, 9.406], [3.897, 1.949, 9.406], [1.948, 0.0, 9.406], [1.948, 3.897, 9.406], [5.846, 0.0, 9.406], [5.846, 3.897, 9.406], [0.014, 0.015, 7.338], [0.014, 3.912, 7.338], [3.911, 0.015, 7.338], [3.911, 3.912, 7.338], [1.937, 5.836, 7.431], [1.937, 1.939, 7.431], [5.834, 5.836, 7.431], [5.834, 1.939, 7.431], [1.996, 5.894, 5.595], [1.996, 1.997, 5.595], [5.893, 5.894, 5.595], [5.893, 1.997, 5.595], [7.748, 5.808, 5.501], [7.748, 1.911, 5.501], [3.851, 5.808, 5.501], [3.851, 1.911, 5.501], [1.906, 7.754, 5.5], [1.906, 3.857, 5.5], [5.803, 7.754, 5.5], [5.803, 3.857, 5.5], [8.951, 4.729, 18.081], [6.392, 3.875, 18.143], [11.587, 2.98, 18.178], [8.938, 7.332, 18.086], [6.244, 6.362, 17.488], [11.531, 5.618, 18.159], [9.167, 2.075, 17.483], [6.223, 9.186, 17.482], [11.575, 8.208, 18.188], [10.22, 3.847, 20.25], [7.65, 2.983, 20.213], [5.064, 2.142, 20.282], [10.251, 6.459, 20.276], [7.66, 5.61, 20.243], [5.075, 4.769, 20.261], [10.237, 9.059, 20.278], [7.643, 8.2, 20.125], [5.104, 7.357, 20.23], [8.956, 4.737, 22.506], [6.358, 3.871, 22.506], [11.554, 3.005, 22.506], [8.956, 7.335, 22.506], [6.358, 6.469, 22.506], [11.554, 5.603, 22.506], [8.956, 2.139, 22.506], [6.358, 9.067, 22.506], [11.554, 8.201, 22.506], [10.255, 3.871, 24.729], [7.657, 3.005, 24.729], [5.059, 2.139, 24.729], [10.255, 6.469, 24.729], [7.657, 5.603, 24.729], [5.059, 4.737, 24.729], [10.255, 9.067, 24.729], [7.657, 8.201, 24.729], [5.059, 7.335, 24.729]]}, "notes_on_the_results": {"warnings": ["The ceramic's highest atom, from which the height is taken, is one O that stands 0.30 Å higher than the top of the bare face. It needn't have risen alone."]}, "run_times": ["search of a film's placings with PET-MAD (96 atoms): 69 s on 16 vCPUs (AMD EPYC).", "r²SCAN+rVV10 relaxation of a slab, 5 runs (36 to 96 atoms): 15 to 340 s each on 16 vCPUs (AMD EPYC, Intel Xeon).", "r²SCAN+rVV10 levels of a slab (96 atoms): 49 s on 16 vCPUs (AMD EPYC)."]}